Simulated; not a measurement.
{"formula": "C12H11CuIN3O", "space_group": "P-1", "property": "spin–orbit splittings at the band edges", "method": {"name": "r²SCAN with spin–orbit coupling", "program": "dft", "known_error": "In our tests on 11 semiconductors with no atom heavier than tellurium, r²SCAN's split-off energies were typically 5% under the measured ones (in Carrier and Wei, arXiv:cond-mat/0403409), while its gaps are usually too narrow, and its spin splittings have had only one test against measurement (Sakano et al., arXiv:1205.3005)."}, "notes": ["The bands, and so the gap, were made self-consistent with spin–orbit coupling, with no atom moved.", "The crystal has an inversion, which with time reversal keeps every level twofold, so no band's spins are split.", "Coordinates of k are in the reciprocal axes of the conventional cell.", "The remaining notes are on the crystal's structure and ground state.", "r²SCAN binds monovalent Cu in halides too weakly against divalent Cu and the metal, by 0.3 to 0.5 eV for each Cu atom in our tests against measurement. So it makes the real CuCl, CuBr and CuI unstable, and halides with less Cu too stable.", "r²SCAN+rVV10 puts Cu's and Ag's filled d levels too high, so such a compound's gap is typically 0.6 to 1.1 eV too narrow, and can close."], "values": {"r²SCAN_gap_without_the_coupling_eV": 1.73, "r²SCAN_gap_with_the_coupling_eV": 1.71, "valence_top_at": "zone-boundary point k = (0, 0.5, −0.5)", "conduction_bottom_at": "zone-boundary point k = (0, 0.5, −0.5)", "valence_spin_splitting_meV": 0, "valence_spin_splitting_coefficient_α_eV_Å": 0, "conduction_spin_splitting_meV": 0, "conduction_spin_splitting_coefficient_α_eV_Å": 0}, "structure": {"cell": {"a": 8.008, "b": 9.276, "c": 9.716, "alpha": 90.19, "beta": 73.58, "gamma": 64.43}, "sites": [["Cu", "2i", 0.079, 0.0336, 0.0867], ["C", "2i", 0.0149, 0.2328, 0.7567], ["C", "2i", 0.0451, 0.3513, 0.1592], ["C", "2i", 0.0934, 0.4789, 0.1603], ["C", "2i", 0.1286, 0.7963, 0.2967], ["C", "2i", 0.1257, 0.3962, 0.598], ["C", "2i", 0.2299, 0.6971, 0.3819], ["C", "2i", 0.2523, 0.471, 0.0488], ["C", "2i", 0.2513, 0.9756, 0.3213], ["C", "2i", 0.3083, 0.2092, 0.956], ["C", "2i", 0.3407, 0.7433, 0.4419], ["C", "2i", 0.3582, 0.335, 0.9446], ["C", "2i", 0.347, 0.8878, 0.4141], ["O", "2i", 0.2264, 0.2837, 0.4996], ["N", "2i", 0.0189, 0.3857, 0.731], ["N", "2i", 0.1529, 0.2176, 0.0616], ["N", "2i", 0.1467, 0.9303, 0.2606], ["H", "2i", 0.0121, 0.7771, 0.128], ["H", "2i", 0.0864, 0.6442, 0.7651], ["H", "2i", 0.1602, 0.1358, 0.7003], ["H", "2i", 0.1079, 0.5194, 0.5872], ["H", "2i", 0.2233, 0.584, 0.3986], ["H", "2i", 0.2932, 0.5685, 0.0416], ["H", "2i", 0.2596, 0.0858, 0.293], ["H", "2i", 0.3904, 0.0985, 0.8795], ["H", "2i", 0.4188, 0.67, 0.5109], ["H", "2i", 0.4279, 0.9304, 0.461], ["H", "2i", 0.4816, 0.326, 0.8563], ["I", "2i", 0.3038, 0.8214, 0.8492]], "relaxed_in": "r²SCAN+rVV10", "starting_structure": "a measured one from the Crystallography Open Database"}, "ground_state": {"method": "r²SCAN+rVV10", "program": "dft", "energy_above_hull_meV_per_atom": 222, "magnetic_order": "none"}, "notes_on_the_results": {"notes": ["Without the coupling, neither edge is a threefold level that lies clear of the other bands, so no split-off energy is given."]}, "run_times": {"this_property": ["r²SCAN single point, 2 runs (58 atoms): 10 s (18 k-points) and 27 s (80 k-points) on 16 vCPUs (AMD EPYC).", "r²SCAN single point with band energies, 2 runs (58 atoms, 18 k-points): 16 s (bands at 22 k-points) and 49 s (bands at 94 k-points) on 16 vCPUs (AMD EPYC).", "r²SCAN+SOC single point with band energies (58 atoms, 18 k-points, with a search for the band edges over many further k-points): 34 s on 16 vCPUs (AMD EPYC).", "Together these used 36 vCPU-minutes."]}}